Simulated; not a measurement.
{"formula": "Mn3Si5", "space_group": "P-4n2", "property": "band gap", "method": {"name": "HSE06, without phonons or spin–orbit coupling", "program": "dft", "known_error": "In our tests HSE06 closed several narrow gaps, of up to 0.3 eV, and an optical one of 0.75 eV. A zero can also be false where the real crystal has a lower symmetry."}, "notes": ["The remaining notes are on the crystal's structure and ground state.", "r²SCAN can give a metal moments that are too large, or that the real one lacks, and can choose the wrong order."], "caution": "Some of these results are doubtful; see the notes after them.", "structure": {"cell": {"a": 5.429, "c": 12.887}, "sites": [["Mn", "2a", 0, 0, 0], ["Mn", "2c", 0, 0.5, 0.25], ["Mn", "4e", 0, 0, 0.3232], ["Mn", "4h", 0, 0.5, 0.5862], ["Si", "4f", 0.3367, 0.1633, 0.25], ["Si", "8i", 0.1512, 0.2772, 0.4443], ["Si", "8i", 0.1581, 0.8174, 0.1542]], "relaxed_in": "r²SCAN", "starting_structure": "a guess, made by putting other elements into another crystal's structure, and relaxing or resizing it with learned potentials"}, "values": {"band_gap_eV": 0.0}, "ground_state": {"method": "r²SCAN", "program": "dft", "energy_above_hull_meV_per_atom": 54, "band_gap_eV": 0.0, "magnetic_order": "ferrimagnetic"}, "notes_on_the_results": {"notes": ["Neither spin has a gap at the Fermi level in HSE06.", "The moments change markedly in HSE06: one on Mn is 1.40 μB, against 0.18 μB in r²SCAN.", "In a metal a hybrid usually overstates the moments of d electrons, so the larger moment needn't be the right one."]}, "run_times": {"this_property": ["HSE06 single point with band energies (32 atoms, 75 k-points, bands at 10 k-points, spin-polarised): 2.8 min on 32 vCPUs (AMD EPYC).", "HSE06 single point (32 atoms, 75 k-points, spin-polarised): 3.1 min on 16 vCPUs (AMD EPYC).", "Together these used 2.3 vCPU-hours."]}}